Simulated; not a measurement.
{"formula": "CeNiIn", "space_group": "P-62m", "property": "plasma frequency and Fermi velocity", "method": {"name": "r²SCAN", "program": "The DFT code and BoltzTraP2 26.3.1", "known_error": "In our tests on 28 metals, its plasma frequencies missed the measured ones by 13% in the median and were mostly too high, most of all in the magnets Fe and FeSn, at 1.7 and 2.6 times the measured."}, "notes": ["BoltzTraP2 interpolated the bands from 672 irreducible k-points. The sums over the Fermi surface are at 300 K, without spin–orbit coupling, averaged over magnetic domains. The plasma frequency is Drude's, unscreened. All electrons are taken to have one mean free path λ, which isn't calculated. Correlations that make electrons heavier are left out.", "These are the figures of the magnetic order that is given, and can change much with that order.", "Where Ce's 4f states lie at the Fermi level, their correlation can make the real velocity and plasma frequency far lower.", "The remaining notes are on the crystal's structure and ground state.", "r²SCAN leaves the 4f electron of trivalent Ce at the Fermi level, which can make an insulator a metal. A partly filled 4f shell has several states in r²SCAN, and a calculation can end in one that is up to 0.1 eV per atom above the lowest."], "caution": "The crystal's structure or ground state is in some doubt; see the notes after the results.", "values": {"plasma_frequency_eV": 1.84, "rms_fermi_velocity_1e5_m_per_s": 1.32, "resistivity_times_mean_free_path_1e-16_ohm_m2": 24.3, "lowest_plasma_frequency_eV": 0.97, "highest_plasma_frequency_eV": 2.89, "resistivity_times_mean_free_path_along_best_axis_1e-16_ohm_m2": 10.9, "resistivity_times_mean_free_path_along_worst_axis_1e-16_ohm_m2": 62.8}, "structure": {"cell": {"a": 7.491, "c": 3.922}, "sites": [["Ce", "3f", 0.4171, 0, 0], ["Ni", "1a", 0, 0, 0], ["Ni", "2d", "1/3", "2/3", 0.5], ["In", "3g", 0.7548, 0, 0.5]], "relaxed_in": "r²SCAN", "starting_structure": "a calculated one from the Materials Project"}, "ground_state": {"method": "r²SCAN", "program": "dft", "energy_above_hull_meV_per_atom": 0, "magnetic_order": "antiferromagnetic", "kind_of_order_is_decided_in_this_method": false}, "notes_on_the_results": {"notes": ["The plasma frequency is 0.97 eV in the ab plane and 2.89 along c, with a root mean square of 1.84. On their own k-mesh, these sums have 1.58 states per eV and atom at the Fermi level.", "The resistivity times λ is 62.8 × 10⁻¹⁶ Ω m² in the ab plane and 10.9 along c, with a harmonic mean of 24.3.", "The remaining notes are on the crystal's structure and ground state.", "The magnetic order is undecided, since the lowest states are too close to rank with confidence. Only some starts reach its moments, and DFT often gives such a metal moments that the real one lacks, so this one's may not be real.", "In its magnetic order, a distortion shifts atoms by up to 0.03 Å, which is averaged out in the structure that is given."]}, "run_times": {"this_property": ["r²SCAN single point with band energies, 8 runs (18 atoms, 288 k-points, spin-polarised): from 35 min (bands at 48 k-points) to 50 min (bands at 255 k-points) on 16 vCPUs (AMD EPYC), summing to 5.3 h.", "BoltzTraP2, band interpolation and Boltzmann transport, 4 runs (18 atoms, 30 bands): from 5 s (48 irreducible k-points) to 8 s (672 irreducible k-points) on 4 vCPUs, summing to 24 s.", "Together these used 85 vCPU-hours."]}}